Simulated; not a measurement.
{"formula": "KOsTeO6", "space_group": "P312", "property": "band gap", "method": {"name": "HSE06, without phonons or spin–orbit coupling", "program": "dft", "known_error": "In our one test on a magnet of a 4d or 5d metal HSE06's gap was about 2 eV wider than the measured one, and in 44 magnetic insulators of 3d metals it missed by 0.7 eV on average."}, "notes": ["Whether the gap is direct is judged in the zone of the magnetic cell, which is twice as large as the crystal's primitive cell and folds its bands.", "Spin–orbit coupling, which is left out, may change this gap.", "The remaining notes are on the crystal's structure and ground state.", "The magnetic orders were compared without spin–orbit coupling, which is strong on Os, and can change which is lowest.", "r²SCAN can choose the wrong magnetic order, or give one to a crystal that really has none."], "caution": "The crystal's structure or ground state is in some doubt; see the notes after the results.", "values": {"band_gap_eV": 2.08, "gap_type": "indirect", "least_direct_gap_eV": 2.16, "band_gap_with_spin_orbit_eV": null}, "structure": {"cell": {"a": 5.223, "c": 5.964}, "sites": [["K", "1a", 0, 0, 0], ["Os", "1d", "1/3", "2/3", 0.5], ["Te", "1f", "2/3", "1/3", 0.5], ["O", "6l", -0.0014, 0.3759, 0.6796]], "relaxed_in": "r²SCAN", "starting_structure": "a calculated one from the Alexandria database"}, "ground_state": {"method": "r²SCAN", "program": "dft", "energy_above_hull_meV_per_atom": 3, "band_gap_eV": 0.84, "band_gap_with_spin_orbit_eV": 0.76, "magnetic_order": "antiferromagnetic"}, "notes_on_the_results": {"notes": ["HSE06 with spin–orbit coupling isn't set up here for magnets. The change that the coupling makes in r²SCAN would leave a gap of 2.00 eV, but what it does to this partly filled shell there needn't hold in HSE06.", "The remaining notes are on the crystal's structure and ground state.", "A non-collinear magnetic order, of which none was calculated, is likely to be lower."]}, "run_times": {"this_property": ["HSE06 single point with band energies (18 atoms, 36 k-points, bands at 6 k-points, spin-polarised): 1.7 min on 16 vCPUs (Intel Xeon)."]}}